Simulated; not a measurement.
{"formula": "Rb2TcBrCl5", "space_group": "I4mm", "property": "effective masses", "method": {"name": "r²SCAN+rVV10 without spin–orbit coupling or phonons, as the bare bands' conductivity masses, averaged over each edge's carriers at 300 K", "program": "The DFT code and BoltzTraP2 26.3.1", "known_error": "We have no test on magnets, whose masses depend strongly on the functional."}, "notes": ["A carrier's mass is the harmonic mean over directions.", "The distance to the next band is the least at one k-point, among the states within 0.1 eV of the edge.", "The moments are held in their order, which a real crystal may have lost at 300 K. Another order, even of nearly the same energy, can halve or double a heavy mass.", "Values are capped at 50 mₑ. A heavier mass is only rough, and the interpolation's noise can make it far too light.", "The remaining notes are on the crystal's structure and ground state.", "Without a U, the gap in r²SCAN+rVV10 of a compound with moments on an open d shell can be several times too narrow.", "r²SCAN+rVV10 can choose the wrong magnetic order, or give one to a crystal that really has none."], "caution": "Some of these results are doubtful; see the notes after them.", "values": {"electron_mass_mₑ": 2.6, "electron_masses_by_direction_mₑ": {"in the ab plane": 1.8, "along c": "over 50"}, "electron_density_of_states_mass_mₑ": 3.5, "effective_density_of_conduction_states_at_300_K_per_cm3": 1.7e+20, "distance_to_the_next_conduction_band_of_its_spin_eV": 0.07, "hole_mass_mₑ": 2.7, "hole_masses_by_direction_mₑ": {"in the ab plane": 1.8, "along c": 50}, "hole_density_of_states_mass_mₑ": 3.9, "effective_density_of_valence_states_at_300_K_per_cm3": 1.9e+20, "distance_to_the_next_valence_band_of_its_spin_eV": 0.0}, "structure": {"cell": {"a": 7.058, "c": 9.954}, "sites": [["Rb", "4b", 0, 0.5, 0], ["Tc", "2a", 0, 0, 0.2509], ["Br", "2a", 0, 0, -0.0012], ["Cl", "2a", 0, 0, 0.4889], ["Cl", "8c", 0.2367, 0.2367, 0.2496]], "relaxed_in": "r²SCAN+rVV10", "starting_structure": "a calculated one from the Alexandria database"}, "ground_state": {"method": "r²SCAN+rVV10", "program": "dft", "energy_above_hull_meV_per_atom": 4, "magnetic_order": "antiferromagnetic"}, "notes_on_the_results": {"notes": ["Electrons: 1.77 mₑ in the ab plane and 230 along c, with a harmonic mean of 2.64. Their density-of-states mass, with all bands and valleys, is 3.53 mₑ. At the edge's own wavevector, the next band of its spin lies 0.21 eV higher. Among the states within 0.1 eV of the edge, that vertical distance falls to about 0.07 eV.", "HSE06 puts a band edge in another valley, so the masses may differ from these.", "The magnetic cell is twice as large as the crystal's primitive cell. That folds the bands, so the next band can be the same one, brought from another wavevector."]}, "run_times": {"this_property": ["r²SCAN+rVV10 single point with band energies, 6 runs (18 atoms, 96 k-points, spin-polarised): from 13 s (bands at 2 k-points) to 2.2 min (bands at 320 k-points) on 16 vCPUs (AMD EPYC), summing to 6.4 min.", "BoltzTraP2, band interpolation and Boltzmann transport (18 atoms, 16 bands, 289 irreducible k-points): 6 s on 4 vCPUs (AMD EPYC).", "Together these used 1.7 vCPU-hours."]}}